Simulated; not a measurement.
{"formula": "RuIn3", "space_group": "P4_2/mnm", "property": "lattice thermal conductivity", "of": {"temperature_K": 600}, "method": {"name": "the phonons' Boltzmann equation with three-phonon, four-phonon and isotope scattering, and wave-like tunnelling between branches, on forces from r²SCAN", "program": "The DFT code, phono3py 4.13 and FourPhonon 1.3, with our own scripts for the force constants", "known_error": "In our test of r²SCAN near 300 K on 44 crystals that are bonded in three dimensions, it lay typically 13% above single crystals' measured values and 50% above polycrystals', and one in ten was off by a factor of 2."}, "notes": ["The conductivity is a mean over directions, for the perfect lattice as it is at 0 K, whether or not that survives to this temperature.", "The force constants were fitted to the forces in 68 randomly displaced supercells, with Born charges found by perturbation theory with r²SCAN.", "The strongest bonds set the cubic forces' share, which says little of a loosely held atom.", "The carriers' medians are weighted by the heat that each mode carries, and that of the free path needn't be the product of the other two. These medians follow whichever modes still carry the heat, so more scattering can raise them.", "Branches are counted from the lowest at each wavevector.", "The phonons' mesh has 567 wavevectors, and a listed mode's share of the heat is that of all its equivalent wavevectors together. The modes nearest Γ also stand for the longer waves that the mesh misses, so their shares, and those of the lowest frequencies, depend on the mesh.", "Tunnelling between branches is in the conductivity, and is left out of the shares of the heat and of the medians. Tunnelling isn't calculated again for any figure in grains, with one isotope or without four-phonon scattering.", "The grains' walls are taken to scatter every phonon.", "Wavevectors q are in the reciprocal axes of the conventional cell.", "The remaining notes are on the crystal's structure and ground state.", "In an intermetallic compound, boride, carbide or silicide of a transition metal, the gap in r²SCAN can be too wide as well as too narrow."], "structure": {"cell": {"a": 7.023, "c": 7.298}, "sites": [["Ru", "4f", 0.1561, 0.1561, 0], ["In", "4c", 0, 0.5, 0], ["In", "8j", 0.3449, 0.3449, 0.2636]], "relaxed_in": "r²SCAN", "starting_structure": "a calculated one from the Materials Project"}, "values": {"conductivity_W_per_m_K": 1.9, "conductivity_by_axis_W_per_m_K": {"a": 2.0, "b": 2.0, "c": 1.7}, "isotopically_pure_conductivity_W_per_m_K": 1.9, "conductivity_in_100_nm_grains_W_per_m_K": 1.4, "lattice_thermal_diffusivity_mm2_per_s": 1.1, "isochoric_heat_capacity_MJ_per_m3_K": 1.82, "heat_carriers": {"median_free_path_nm": 22, "median_speed_km_per_s": 2.1, "median_lifetime_ps": 11, "percent_of_heat_capacity_that_carries_half_the_heat": 0.68}, "frequency_below_which_heat_is_carried_cm-1": {"50%": 38, "90%": 135}, "percent_of_heat_by_frequency_cm-1": {"0 to 20": 13, "20 to 40": 38, "40 to 60": 18, "60 to 80": 7, "80 to 100": 7, "100 to 120": 3, "120 to 140": 3, "140 to 160": 3, "160 to 180": 2, "over 180": 4}, "percent_of_heat_by_branch": {"1": 26, "2": 19, "3": 21, "4": 2, "5": 1, "6": 2, "7 to 48": 30}, "modes_that_carry_the_most_heat": [{"branch": 3, "at": "q = (1/9, 0, 0)", "equivalent_wavevectors": 4, "frequency_cm-1": 23, "speed_km_per_s": 4.3, "lifetime_ps": 44, "percent_of_heat": 6.6}, {"branch": 1, "at": "q = (1/9, 0, 0)", "equivalent_wavevectors": 4, "frequency_cm-1": 14, "speed_km_per_s": 2.7, "lifetime_ps": 73, "percent_of_heat": 4.2}, {"branch": 3, "at": "q = (1/9, 0, 1/7)", "equivalent_wavevectors": 8, "frequency_cm-1": 37, "speed_km_per_s": 4.2, "lifetime_ps": 13, "percent_of_heat": 3.7}, {"branch": 1, "at": "q = (1/9, 0, 1/7)", "equivalent_wavevectors": 8, "frequency_cm-1": 17, "speed_km_per_s": 2.0, "lifetime_ps": 47, "percent_of_heat": 3.1}, {"branch": 3, "at": "q = (0, 0, 1/7)", "equivalent_wavevectors": 2, "frequency_cm-1": 25, "speed_km_per_s": 3.8, "lifetime_ps": 41, "percent_of_heat": 3.0}, {"branch": 3, "at": "q = (1/9, 1/9, 0)", "equivalent_wavevectors": 4, "frequency_cm-1": 34, "speed_km_per_s": 4.3, "lifetime_ps": 22, "percent_of_heat": 2.9}, {"branch": 3, "at": "q = (1/9, 1/9, 1/7)", "equivalent_wavevectors": 8, "frequency_cm-1": 44, "speed_km_per_s": 4.0, "lifetime_ps": 12, "percent_of_heat": 2.6}, {"branch": 2, "at": "q = (1/9, 0, 0)", "equivalent_wavevectors": 4, "frequency_cm-1": 14, "speed_km_per_s": 2.7, "lifetime_ps": 45, "percent_of_heat": 2.6}], "heat_capacity_weighted_anharmonic_linewidth_percent_of_frequency": 2.6, "cubic_forces_at_classical_thermal_displacements_percent_of_harmonic": 22, "four_phonon_percent_of_heat_carrying_phonons_scattering": 10, "tunnelling_percent_of_conductivity": 13}, "ground_state": {"method": "r²SCAN", "program": "dft", "energy_above_hull_meV_per_atom": 0, "magnetic_order": "none"}, "notes_on_the_results": {"notes": ["The conductivity would be 12% higher without four-phonon scattering, and unchanged in the relaxation-time approximation.", "Our own correction for the longest sound waves, which phono3py's mesh samples poorly, gives 12% of the conductivity.", "A separate calculation of its harmonic spectrum, by frozen waves, found no imaginary mode at its own wavevectors."]}, "run_times": {"this_property": ["Drawing of randomly displaced supercells: 1 s on 4 vCPUs (AMD EPYC).", "r²SCAN single point, 72 runs: from 24 s (48 atoms, 18 k-points) to 2.6 min (80 atoms, 36 k-points) on 16 vCPUs (AMD EPYC), summing to 63 min.", "r²SCAN DFPT permittivity and Born charges with their ground state (16 atoms, 108 k-points, 108-point k-mesh for the density and further k-points of its own for the field's response): 41 s on 16 vCPUs (AMD EPYC).", "phono3py and FourPhonon, phonon Boltzmann transport with three-phonon scattering and randomly sampled four-phonon processes, after a fit of force constants to given forces (16 atoms, 567 three-phonon q-points): 3.9 min on 16 vCPUs (AMD EPYC).", "Together these used 18 vCPU-hours."]}}